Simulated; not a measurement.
{"formula": "GaCr5S8", "space_group": "Cm", "property": "relaxed structure and formation energy", "method": {"name": "r²SCAN", "program": "dft", "known_error": "On compounds other than oxides and halides in our tests, it missed measured formation enthalpies by 0.06 eV per atom and volumes by 1.6% on average. Its competing phases and elements may have used one too. Put on one zero, their energies agreed within 0.13 meV per atom in nine of ten, but about one magnetic run in fifty ended in another state."}, "notes": ["A learned potential took the relaxation's first steps, and DFT finished it. No distortion of lower symmetry was looked for, except any that an order of spins or orbitals brings, so the crystal may be unstable against one.", "The hull is built from a list of measured and predicted phases of these elements, in the same method. Most of those were relaxed by a learned potential and then loosely by DFT, which in a few left the potential's cell as it was.", "In our tests the cohesive energies of 22 transition metals missed by 0.4 eV per atom on average, and a compound carries its elements' errors in proportion.", "A label such as Cr1 counts that element's sites, in the structure's order.", "r²SCAN can choose the wrong magnetic order, or give one to a crystal that really has none."], "caution": "Some of these results are doubtful; see the notes after them.", "structure": {"cell": {"a": 17.942, "b": 3.461, "c": 8.553, "beta": 105.23}, "sites": [["Ga", "2a", 0, 0, 0], ["Cr", "2a", 0.1194, 0, 0.4373], ["Cr", "2a", 0.1629, 0, 0.793], ["Cr", "2a", 0.455, 0, 0.4566], ["Cr", "2a", 0.7523, 0, 0.12], ["Cr", "2a", 0.8043, 0, 0.4829], ["S", "2a", 0.0339, 0, 0.6059], ["S", "2a", 0.2219, 0, 0.3024], ["S", "2a", 0.2874, 0, 0.9673], ["S", "2a", 0.3752, 0, 0.6387], ["S", "2a", 0.5442, 0, 0.2832], ["S", "2a", 0.6254, 0, 0.947], ["S", "2a", 0.6985, 0, 0.6174], ["S", "2a", 0.8823, 0, 0.2986]], "relaxed_in": "r²SCAN", "before_relaxation": {"source": "a guess, made by putting other elements into another crystal's structure, and relaxing or resizing it with learned potentials", "space_group": "C2/m", "cell": {"a": 18.055, "b": 3.48, "c": 8.63, "beta": 105.43}, "sites": [["Ga", "2a", 0, 0, 0], ["Cr", "2d", 0, 0.5, 0.5], ["Cr", "4i", 0.1573, 0, 0.4666], ["Cr", "4i", 0.2037, 0, 0.835], ["S", "4i", 0.0774, 0, 0.6462], ["S", "4i", 0.2637, 0, 0.3466], ["S", "4i", 0.3291, 0, 0.0111], ["S", "4i", 0.4179, 0, 0.6815]]}}, "values": {"formation_energy_eV_per_atom": -0.94, "energy_above_hull_meV_per_atom": 65, "cohesive_energy_eV_per_atom": 4.08, "band_gap_eV": 1.17, "gap_is_direct": false, "least_direct_gap_eV": 1.25, "density_g_per_cm3": 3.8, "volume_Å3_per_atom": 18.3, "magnetic_order": "ferrimagnetic", "kind_of_order_is_decided_in_this_method": true, "net_moment_μB_per_formula_unit": 3.0, "dimensions_of_bonding": 3, "is_polar": true, "nearest_neighbours_Å": {"Cr–S": 2.34, "Ga–S": 2.91}, "neighbours": {"Ga": "4 S (2 at 2.91 and 2 at 2.97 Å) [GaS₄, all to one side, with angles of 71, 73, 74 and 115°]", "Cr1, Cr2, Cr4 and Cr5": "6 S at 2.34 to 2.52 Å and 1 Cr at 2.94 to 3.00 Å [CrS₆ octahedron, angles 83 to 97°]", "Cr3": "6 S (2 at 2.37, 3 at 2.38 and 1 at 2.45 Å) [CrS₆ octahedron, angles 86 to 94°]", "S1 and S8": "4 Cr at 2.37 to 2.44 Å", "S2 and S7": "5 Cr at 2.41 to 2.52 Å", "S3 and S4": "3 Cr at 2.34 to 2.38 Å", "S5 and S6": "3 Cr at 2.37 to 2.45 Å and 2 Ga at 2.91 to 2.97 Å"}, "shortest_distances_of_other_pairs_Å": {"Ga–Ga": 3.46, "Ga–Cr": 3.79}, "lowest_mixture_of_other_formulas": [{"formula": "Cr3S4", "space_group": "C2/m", "share_of_atoms": 0.5, "formation_energy_eV_per_atom": -1.019, "structure_is_from": "the Materials Project"}, {"formula": "Cr2S3", "space_group": "R-3", "share_of_atoms": 0.357, "formation_energy_eV_per_atom": -1.044, "structure_is_from": "the Materials Project"}, {"formula": "GaS", "space_group": "P6_3/mmc", "share_of_atoms": 0.143, "formation_energy_eV_per_atom": -0.777, "structure_is_from": "the Materials Project"}], "energy_above_that_mixture_meV_per_atom": 54}, "notes_on_the_results": {"notes": ["The crystal's relaxation moved far from the starting structure.", "The crystal's relaxation began in space group C2/m with 14 atoms in the primitive cell, and didn't keep that symmetry.", "Through its 4 S, Ga shares edges with 2 Ga and 2 Cr, and corners with 8 Cr. Through its 6 S, each Cr shares a face with 0 to 1 Cr, edges with 0 to 1 Ga and 4 to 6 Cr, and corners with 0 to 2 Ga and 4 to 6 Cr (Cr–S–Cr 128 to 133°).", "The formation energy is relative to α-Ga, antiferromagnetic bcc Cr and orthorhombic S₈.", "The crystal lies 65 meV per atom above another structure of this formula, one built by analogy with a form of CuGaCr₄S₈, in space group F-43m. That structure has a formation energy of −1.005 eV per atom and 18.2 Å³ per atom, and is listed with 14 atoms in its primitive cell. On its own mesh of k-points, that structure's gap is zero in r²SCAN (a full calculation may find another magnetic order, and a gap that differs by about 1 eV).", "The band gap is indirect, from the zone-boundary point k = (1, 0, −0.5) to a point near k = (1, 0.17, −0.5). Both edges of the gap belong to the minority spin. The least direct gap within one spin lies at a point near k = (1, 0.13, −0.5). Here k is in the reciprocal axes of the conventional cell.", "Without a U, the gap in r²SCAN of a compound with moments on an open d shell can be several times too narrow."]}, "run_times": {"relaxation_and_ground_state": ["The learned potential PET-OMat, first guess at the structure, which DFT may not use (14 atoms): 8 s on 4 vCPUs (Intel Xeon).", "r²SCAN single point, 2 runs (14 atoms): 12 s (80 k-points, light settings) and 20 s (60 k-points, spin-polarised) on 4 vCPUs (AMD EPYC).", "r²SCAN single point, 41 runs (spin-polarised): from 7 s (14 atoms, 80 k-points, light settings) to 24 s (56 atoms, 27 k-points, light settings) on 16 vCPUs, summing to 8.4 min.", "r²SCAN relaxation, 14 runs (spin-polarised): from 20 s (14 atoms, 192 k-points, 2 steps) to 55 s (14 atoms, 96 k-points, 7 steps) on 16 vCPUs (AMD EPYC), summing to 7.7 min.", "r²SCAN single point with band energies, 3 runs (14 atoms, 192 k-points, spin-polarised): from 24 s (bands at 36 k-points) to 36 s (bands at 61 k-points) on 16 vCPUs (AMD EPYC), summing to 85 s.", "Together these used 4.7 vCPU-hours."]}}